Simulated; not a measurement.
{"formula": "AgCu2Se3", "space_group": "Cc", "property": "plasma frequency and Fermi velocity", "method": {"name": "r²SCAN", "program": "The DFT code and BoltzTraP2 26.3.1", "known_error": "In our tests on 28 metals, its plasma frequencies missed the measured ones by 13% in the median and were mostly too high, most of all in the magnets Fe and FeSn, at 1.7 and 2.6 times the measured."}, "notes": ["BoltzTraP2 interpolated the bands from 4906 irreducible k-points. The sums over the Fermi surface are at 300 K, without spin–orbit coupling. The plasma frequency is Drude's, unscreened. All electrons are taken to have one mean free path λ, which isn't calculated. Correlations that make electrons heavier are left out."], "structure": {"cell": {"a": 6.844, "b": 12.017, "c": 6.747, "beta": 109.38}, "sites": [["Ag", "4a", 0, 0.0822, 0], ["Cu", "4a", 0.0048, 0.2525, 0.524], ["Cu", "4a", 0.0058, 0.4176, 0.0203], ["Se", "4a", 0.0998, 0.4173, 0.3883], ["Se", "4a", 0.1419, 0.2646, 0.8909], ["Se", "4a", 0.1448, 0.1001, 0.4042]], "relaxed_in": "r²SCAN", "starting_structure": "a calculated one from the Alexandria database"}, "values": {"plasma_frequency_eV": 3.64, "rms_fermi_velocity_1e5_m_per_s": 3.65, "resistivity_times_mean_free_path_1e-16_ohm_m2": 14.8, "lowest_plasma_frequency_eV": 3.48, "highest_plasma_frequency_eV": 3.9, "resistivity_times_mean_free_path_along_best_axis_1e-16_ohm_m2": 13.3, "resistivity_times_mean_free_path_along_worst_axis_1e-16_ohm_m2": 16.0}, "ground_state": {"method": "r²SCAN", "program": "dft", "energy_above_hull_meV_per_atom": 65, "magnetic_order": "none"}, "notes_on_the_results": {"notes": ["The plasma frequency is 3.90 eV at 18° from the normal to the ab plane, 3.53 along b and 3.48 at 18° from a, with a root mean square of 3.64. On their own k-mesh, these sums have 0.83 states per eV and atom at the Fermi level.", "The resistivity times λ is 13.3 × 10⁻¹⁶ Ω m² at 17° from the normal to the ab plane, 15.3 along b and 16.0 at 17° from a, with a harmonic mean of 14.8."]}, "run_times": {"this_property": ["r²SCAN single point with band energies, 15 runs (12 atoms, 192 k-points): from 26 s (bands at 94 k-points) to 3.7 min (bands at 818 k-points) on 16 vCPUs, summing to 22 min.", "BoltzTraP2, band interpolation and Boltzmann transport, 4 runs (12 atoms, 7 bands): from 3 s (94 irreducible k-points) to 17 s (1,810 irreducible k-points) on 4 vCPUs (Intel Xeon), summing to 29 s.", "BoltzTraP2, band interpolation and Boltzmann transport (12 atoms, 7 bands, 4,906 irreducible k-points): 59 s on 32 vCPUs (Intel Xeon).", "Together these used 6.4 vCPU-hours."]}}